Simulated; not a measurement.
{"formula": "C12H8Br2FeN4", "space_group": "Pnnm", "property": "lattice thermal conductivity", "of": {"temperature_K": 600}, "method": {"name": "the phonons' Boltzmann equation by relaxation times, with three-phonon and isotope scattering but none by spins, and wave-like tunnelling between branches, on forces from r²SCAN+rVV10", "program": "The DFT code and phono3py 4.13, with our own scripts for the force constants", "known_error": "In our tests near 300 K, some in PBEsol, crystals that were too anharmonic for this method or had imaginary modes came out at 0.3 to 4 times the measured value."}, "notes": ["Hydrogen's zero-point motion is large, and its effect on the force constants is left out. An element's sites are numbered in the order in which the structure lists them.", "The remaining notes are on the crystal's structure and ground state.", "Without a U, the gap in r²SCAN+rVV10 of a compound with moments on an open d shell can be several times too narrow.", "r²SCAN+rVV10 can choose the wrong magnetic order, or give one to a crystal that really has none."], "caution": "Some of these results are doubtful; see the notes after them.", "values": {"conductivity_W_per_m_K": null}, "structure": {"cell": {"a": 6.915, "b": 26.867, "c": 3.685}, "sites": [["Fe", "2a", 0, 0, 0], ["C", "4g", -0.0527, 0.2004, 0], ["C", "4g", 0.0142, 0.1125, 0], ["C", "4g", 0.0854, 0.1611, 0], ["C", "4g", 0.2853, 0.1689, 0], ["C", "4g", 0.3211, 0.0801, 0], ["C", "4g", 0.4027, 0.1272, 0], ["N", "4g", 0.1747, 0.7702, 0], ["N", "4g", 0.1289, 0.0726, 0], ["H", "4g", 0.1397, 0.8945, 0], ["H", "4g", 0.3438, 0.2062, 0], ["H", "4g", 0.4108, 0.047, 0], ["H", "4g", 0.4416, 0.869, 0], ["Br", "4g", 0.2561, 0.4711, 0]], "relaxed_in": "r²SCAN+rVV10", "starting_structure": "a measured one from the Crystallography Open Database"}, "ground_state": {"method": "r²SCAN+rVV10", "program": "dft", "energy_above_hull_meV_per_atom": 290, "magnetic_order": "antiferromagnetic"}, "notes_on_the_results": {"notes": ["The conductivity isn't settled, since the fitted force constants give imaginary phonons, among them one of 26i cm⁻¹ at Γ, moving the atoms mostly along c, with 67% of its kinetic energy on C (32% on C6 and 14% on C4), 17% on N (17% on N1) and 13% on H, so the crystal may be unstable at 0 K in this method, though the error from the fit or the k-points can be as large in a soft mode.", "With the imaginary modes simply left out, phono3py gives 1.2 W/(m K) at 600 K, as a mean over directions, with principal values from 0.32 to 1.7. That is by relaxation times and tunnelling, and without four-phonon scattering. It may be far off, and counts as no value. In our test in DFT, five real crystals with modes of up to 110i cm⁻¹ came out at 0.3 to 1.9 times their measured conductivities.", "The forces are those of the antiferromagnetic state that was calculated, at 0 K. Its spins then have less symmetry than the crystal, so the fit averages the force constants over their domains, and misses the harmonic forces by 0.4%. Heat that the spins carry is left out, and so is their scattering of phonons. That scattering would lower the lattice's part, above all where the spins are disordered. In our test at 300 K, MnF₂, MnO and MnTe, and NiO and Fe₂O₃ with a U, came out at 0.7 to 1.4 times their measured conductivities, but Cr₂O₃ at 3.4 times.", "Its harmonic spectrum, by frozen waves, leaves it unsettled whether any mode is imaginary. The lowest came out at 25i cm⁻¹ at Γ.", "The remaining notes are on the crystal's structure and ground state.", "The crystal's relaxation moved far from the starting structure.", "Its volume ends 7% smaller than in the measured structure from which it began. The calculation leaves out thermal and zero-point expansion."]}, "run_times": {"this_property": ["Drawing of randomly displaced supercells: 11 s on 4 vCPUs (Intel Xeon).", "r²SCAN+rVV10 single point, 22 runs (spin-polarised): from 2.6 min (324 atoms, 3 k-points) to 15 min (540 atoms, 4 k-points) on 16 vCPUs, summing to 2.3 h.", "PBEsol+U single point, 2 runs (108 atoms, 9 k-points, spin-polarised): 15 to 17 s each on 16 vCPUs (AMD EPYC).", "PBEsol+U search for the lowest filling of the orbitals (108 atoms, 4 k-points, spin-polarised, light settings): 2.7 min on 16 vCPUs (AMD EPYC).", "PBEsol+U relaxation, 3 runs (108 atoms, spin-polarised): from 29 s (9 k-points, 2 steps) to 71 s (9 k-points, 14 steps) on 16 vCPUs (AMD EPYC), summing to 2.6 min.", "PBEsol+U single point with band energies, 2 runs (108 atoms, 30 k-points, spin-polarised): 77 s (bands at 20 k-points) and 2.1 min (bands at 48 k-points) on 16 vCPUs (AMD EPYC).", "PBEsol+U DFPT permittivity and Born charges with their ground state (108 atoms, 12 k-points, further k-points of its own for the field's response, spin-polarised): 9.0 min on 16 vCPUs (AMD EPYC).", "phono3py, harmonic phonons, after a fit of force constants to given forces (54 atoms, 63 q-points): 7.1 min on 16 vCPUs (AMD EPYC).", "phono3py, phonon Boltzmann transport by relaxation times with three-phonon scattering, after a fit of force constants to given forces (54 atoms, 63 q-points): 14 min on 16 vCPUs (AMD EPYC).", "Together these used 48 vCPU-hours."]}}